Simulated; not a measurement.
{"formula": "Li2LaYTe4", "space_group": "P2/m", "property": "electric field gradients and quadrupole couplings", "method": {"name": "r²SCAN+rVV10", "program": "dft", "known_error": "In our tests on 74 crystals, 83 quadrupole couplings of various elements lay typically 10% from the measured ones, and within 25% four times in five, though small ones can be far off."}, "notes": ["The gradients are for atoms at rest. Vzz is the tensor's principal value of largest size. A coupling is the size of eQVzz/h, for the isotope's tabulated quadrupole moment Q (Stone, IAEA, INDC(NDS)-0833, 2021). A site's number counts its element's sites in the structure's order.", "Spin–orbit coupling is left out, which can move the gradients at and beside Te. In our tests it moved some heavy elements' by next to nothing, and Bi's in Bi₂Se₃ by over half.", "The remaining notes are on the crystal's structure and ground state.", "The gap in r²SCAN+rVV10 is typically 20 to 30% too narrow, by our tests.", "With spin–orbit coupling a gap in r²SCAN+rVV10 is usually too narrow, so it needn't be nearer the real one than the gap without."], "structure": {"cell": {"a": 7.487, "b": 4.429, "c": 7.682, "beta": 109.94}, "sites": [["Li", "1a", 0, 0, 0], ["Li", "1f", 0, 0.5, 0.5], ["La", "1e", 0.5, 0.5, 0], ["Y", "1g", 0.5, 0, 0.5], ["Te", "2m", 0.2377, 0, 0.7354], ["Te", "2n", 0.2431, 0.5, 0.2578]], "relaxed_in": "r²SCAN+rVV10", "starting_structure": "a calculated one from the Alexandria database"}, "values": {"sites": {"Li1": {"Vzz_1e21_V_per_m2": 0.01, "asymmetry": 0.3, "isotope": "7Li", "quadrupole_coupling_size_MHz": 0.0092, "highest_NQR_line_MHz": 0.0047}, "Li2": {"Vzz_1e21_V_per_m2": 0.009, "asymmetry": 0.38, "isotope": "7Li", "quadrupole_coupling_size_MHz": 0.0085, "highest_NQR_line_MHz": 0.0043}, "La": {"Vzz_1e21_V_per_m2": 1.01, "asymmetry": 0.57, "Vzz_axis": "along a", "isotope": "139La", "quadrupole_coupling_size_MHz": 5.04, "highest_NQR_line_MHz": 1.04}, "Y": {"Vzz_1e21_V_per_m2": -0.59, "asymmetry": 0.33}, "Te1": {"Vzz_1e21_V_per_m2": 5.25, "asymmetry": 0.23}, "Te2": {"Vzz_1e21_V_per_m2": -5.42, "asymmetry": 0.43}}}, "ground_state": {"method": "r²SCAN+rVV10", "program": "dft", "energy_above_hull_meV_per_atom": 23, "magnetic_order": "none"}, "run_times": {"this_property": ["r²SCAN+rVV10 single point with electric field gradients (8 atoms, 168 k-points): 28 s on 4 vCPUs (Intel Xeon)."]}}